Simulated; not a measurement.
{"title": "H₂O breaking the Ge–Ge back bond of (*Ge)₂GeF₂, on Ge(100)-(2×1), with one H on each dimer atom (after 1 HF)", "sort": "cleavage of a back bond", "process": "chemical etching, by neutral molecules or atoms in a vacuum, with no ions, light or solvent", "equation": "(*Ge)₂GeF₂ + H₂O(g) → (*Ge)GeF₂(OH) + *GeH", "notation": "A star marks an atom that is bound to the rest of the solid, a dot a dangling bond, and (g) one molecule or atom in the gas.", "surface": "Ge(100)-(2×1), with one H on each dimer atom. On the reacting Ge atom, F took the place of H. The surface had already been through (*Ge)₂(*GeH)GeF + HF(g) → (*Ge)₂GeF₂ + *GeH₂. Each earlier step gave the lowest such product that a search found, whatever its barrier.", "molecules": ["H₂O, water"], "series": [{"series": "A molecule breaks one of a surface atom's bonds (the proton's relay: none; the surface: Ge(100)-(2×1), with one H on each dimer atom; the site: 1; the bond: to *Ge (a back bond); the atom's end groups: F₂; the atom's bonds to the solid: 2; the earlier steps: 1 × HF)", "what_changes": "the etchant", "here": "H₂O"}, {"series": "A molecule breaks one of a surface atom's bonds (the etchant: H₂O; the proton's relay: none; the atom's end groups: F₂; the atom's bonds to the solid: 2; the earlier steps: 1 × HF; the kind of bond: one to the solid)", "what_changes": "the surface and its site, and where an atom has unlike bonds the one that breaks", "here": "Ge(100)-(2×1), with one H on each dimer atom; site 1; (*Ge)₂GeF₂; bond to *Ge (a back bond)"}, {"series": "A molecule breaks one of a surface atom's bonds (the etchant: H₂O; the proton's relay: none; the surface: Ge(100)-(2×1), with one H on each dimer atom; the site: 1; the atom's end groups at first: F; the kind of bond: one to the solid; the earlier steps' gas: HF)", "what_changes": "the number of earlier steps on that atom, and where an atom has unlike bonds the one that breaks", "here": "1, (*Ge)₂GeF₂, bond to *Ge (a back bond)"}], "method": {"slab": "The slab was cut from the bulk crystal, with 7 atomic layers and an H-capped back. The lowest 2 layers and their H are held. For this record DFT relaxed all but the 32 held atoms of the slab's 82 (Ge₅₆H₂₄F₂), in a periodic cell of 11.31 by 11.31 Å at 90° (1.28 nm²) that is 25 Å high. The cell's sides and the held atoms' places were set beforehand, with our DFT code, another plane-wave PAW code.", "dft": "Plane-wave PAW DFT in VASP 6.6.1, with a cutoff of 500 eV, a 2×2 mesh of k-points shifted from Γ by 0.5 and 0.5 of a step, Gaussian smearing of 0.01 eV and a dipole correction. Each gas is one molecule in a box, at the same cutoff. The PAW datasets are VASP's F_GW_new, Ge_GW, Ge_d, H_GW and O_GW_new, whose projectors are applied in real space on slabs. Of an element's two, the one with the d shell as valence is for its atoms in the bonds that the search named, those that leave, those bound to N, O or F before the step, and a gas's. Structures were converged on r²SCAN+rVV10's own forces, to 0.03 eV/Å unless a doubt says otherwise, by our optimiser, in which a learned potential only chooses the next point. Each energy is then a single point from a fresh start, with its total moment held at a whole number. Where a closed shell on a slab had orbitals that polarise easily, or a narrow gap, a start with opposed moments was tried too, and a triplet if that won, if the gap was narrow or, in r²SCAN+rVV10, if one atom had filled and empty levels close together. A molecule with a small gap was tried at other total moments. Other methods began from r²SCAN+rVV10's moments, and on a slab kept an open shell's total. The lowest state is given, and that search can miss a lower one. The values in HSE06-D3(BJ), rev-vdW-DF2 and RPBE are such single points on r²SCAN+rVV10's structures, and not those methods' own minima or saddles. RPBE has no dispersion term, so can put a state that dispersion binds, as it does a large adsorbed molecule, far too high. Short launches in RPBE start each run, seed its spins, and print the charges of r²SCAN+rVV10's orbitals, which they then hold still. Their energies and forces, of which VASP can warn, aren't used. HSE06's exact exchange is on VASP's coarser grid (PRECFOCK = Fast), which by an estimate puts about 1% of such cases off by 0.02 to 0.05 eV, or over 10% of a small value.", "search": "Paths were searched with the potential PET-MAD (PET-MAD-S 1.6, learned from r²SCAN without spin), with D3(BJ) added. From 2 choices of reacting atoms it relaxed 101 poses with the bonds half made, tried to climb from 7 of them to saddles, and drove the bonds from 10 other starts, and found 17 paths, repeats included. 3 of the lowest paths were then tried in DFT. The record gives one that runs downhill from the gas if there is one, and otherwise the lowest, preferring those without side reactions. Each saddle has a negative curvature in DFT, and was followed down on both sides. A lower path, or another reaction altogether, may exist. Any barrier between the gas and the path's start wasn't searched for in DFT. Beside those counts, a second search from 29 new starts, with another learned potential, offered DFT one further path. The lowest product was also sought by a second search, from new starts.", "clusters": "A value “on a cluster” is the slab's in HSE06-D3(BJ), plus the named method's less HSE06-D3(BJ)'s on H14F2Ge6O, which is cut from each structure around the reacting atoms, with H on its 11 cut bonds. A gas is its own cluster. Those runs are PySCF's, all-electron and scalar-relativistic (X2C), with density fitting and no counterpoise correction. The functionals are in x2c-TZVPPall with added diffuse functions, and the VV10 and rVV10 terms are evaluated on densities that were converged without them. Whatever the cluster leaves out, such as most of a molecule's binding by dispersion, stays the hybrid's. As a test of the cut, the change from r²SCAN+rVV10 to HSE06-D3(BJ) in the barrier differs by 0.01 eV between cluster and slab, or 0% of that value. In six steps of deposition, ωB97M-V's values on a cluster lay a mean 0.07 eV (6%) from its values on the whole slab in our DFT code, mostly binding more, and 0.19 eV (25%) for one adsorption.", "zero_point_terms": "They are harmonic, from the vibrations of 12 atoms at and around the reacting bonds, with all the others held. DFT's are from central differences of 0.03 Å, which soften the turning of an X–H, so that a free H₂'s or HF's reads up to about 200i cm⁻¹. "}, "known_errors": ["Where 17 saddles from the same search were set against experiments, mostly for small molecules on silicon and metals, r²SCAN+rVV10's energy from the gas was off by 0.38 eV on average (70% of their mean size), and too low in 16. Against seven measured activation energies of eliminations from silanes, halodisilanes and germanes in the gas, r²SCAN+rVV10 with zero-point terms was off by 0.18 eV on average (8%), and missed our mark on the changes between like reactions (0.28 eV off, or about 100% of their mean size). On those molecules ωB97M-V (7%) and CCSD(T) (5%) met our marks. The highest step of one atom's removal didn't predict the measured activation energies of eight whole etches of Si and SiO₂, and missed our mark. Three of those, all by halogens or their atoms, had a stage for which no path to a stable product was found, and the other five were off by 0.8 eV on average (about 80%). These checks, and any counts of repeated searches, are from calculations in our DFT code, another code. The quickest 26 of 28 steps that were searched afresh in both codes had the same sort of outcome, though in one a search found only a part of the path. Their r²SCAN+rVV10 barriers and other energies differed by a mean 0.018 eV (under 2%), and by at most 0.05 eV but for two reaction energies (0.13 and 0.28 eV), whose searches probably found different products. The other 2 weren't compared.", "In a random 44 steps with a whole barrier, a harder search from another seed moved that by a mean 0.04 eV (3%), and lowered no highest saddle by over 0.05 eV, but in two it found only a barrier 0.3 or 0.5 eV (5 or 48%) higher. Of eight with a partial or stray path, it lowered one by 1.05 eV (75% of those barriers' mean). Of 11 with no barrier, it gave a saddle in one. ", "Energies are electronic ones, extrapolated to no smearing, with no zero-point, thermal or entropy terms and no spin–orbit coupling. They hold for this slab and coverage, and the slab's size wasn't varied for this case.", "A surface that earlier steps prepared may not be in its lowest form. "], "reacting_bonds": {"mechanism_searched": "The reacting Ge atom gains OH, and the Ge atom from which it parts gains H.", "site_and_mechanism": "directly", "bonds_to_form": ["Ge49–O83", "Ge41–H84"], "bonds_to_break": ["O83–H84", "Ge49–Ge41"]}, "outcome": "One saddle was found on the path.", "values": [{"quantity": "barrier", "definition": "The energy of the saddle less that of the path's start.", "eV": {"r²SCAN+rVV10": 1.59, "HSE06-D3(BJ)": 1.69, "rev-vdW-DF2": 1.52, "RPBE": 1.5, "ωB97M-V on a cluster": 1.77}, "agreement": "The slab's 3 methods with dispersion span 0.17 eV, or 11% of r²SCAN+rVV10's value.", "zero_point_term_to_add_eV": {"r²SCAN+rVV10": -0.12}}, {"quantity": "saddle's energy from the gas", "definition": "The energy of the saddle less that of the reactants apart. It's negative where the saddle lies below the gas's level.", "eV": {"r²SCAN+rVV10": 1.21, "HSE06-D3(BJ)": 1.37, "rev-vdW-DF2": 1.18, "RPBE": 1.54, "ωB97M-V on a cluster": 1.43}, "agreement": "The slab's 3 methods with dispersion agree on the sign, and span 0.19 eV, or 16% of r²SCAN+rVV10's value. RPBE, without dispersion, has the same sign as r²SCAN+rVV10.", "zero_point_term_to_add_eV": {"r²SCAN+rVV10": -0.06}}, {"quantity": "reverse barrier", "definition": "The energy of the saddle less that of the path's end.", "eV": {"r²SCAN+rVV10": 1.01, "HSE06-D3(BJ)": 1.05, "rev-vdW-DF2": 0.89, "RPBE": 0.88, "ωB97M-V on a cluster": 1.23}, "agreement": "The slab's 3 methods with dispersion span 0.16 eV, or 16% of r²SCAN+rVV10's value.", "zero_point_term_to_add_eV": {"r²SCAN+rVV10": -0.04}}, {"quantity": "largest rise", "definition": "Each method's own largest rise from one state to a later one, between the reactants and the products, among the states that it calculated. In r²SCAN+rVV10 it's from the path's start to the saddle.", "eV": {"r²SCAN+rVV10": 1.59, "HSE06-D3(BJ)": 1.69, "rev-vdW-DF2": 1.52, "RPBE": 1.54, "ωB97M-V on a cluster": 1.77}, "agreement": "The slab's 3 methods with dispersion span 0.17 eV, or 11% of r²SCAN+rVV10's value.", "zero_point_term_to_add_eV": {"r²SCAN+rVV10": -0.12}}, {"quantity": "adsorption energy", "definition": "The energy of the path's start less that of the reactants apart. It's negative where the gas binds, before it reacts. Only places near the reacting sites were searched.", "eV": {"r²SCAN+rVV10": -0.39, "HSE06-D3(BJ)": -0.32, "rev-vdW-DF2": -0.33, "RPBE": 0.05, "ωB97M-V on a cluster": -0.34}, "agreement": "The slab's 3 methods with dispersion agree on the sign, and span 0.07 eV, or 18% of r²SCAN+rVV10's value. RPBE, without dispersion, has the opposite sign to r²SCAN+rVV10.", "zero_point_term_to_add_eV": {"r²SCAN+rVV10": 0.06}}, {"quantity": "reaction energy", "definition": "The energy of the path's end less that of the reactants apart. It's negative where the step releases energy. The product is the minimum in which this path ends, and may not be the lowest.", "eV": {"r²SCAN+rVV10": 0.19, "HSE06-D3(BJ)": 0.32, "rev-vdW-DF2": 0.29, "RPBE": 0.66, "ωB97M-V on a cluster": 0.2}, "agreement": "The slab's 3 methods with dispersion agree on the sign, and span 0.13 eV, or 68% of r²SCAN+rVV10's value. RPBE, without dispersion, has the same sign as r²SCAN+rVV10.", "zero_point_term_to_add_eV": {"r²SCAN+rVV10": -0.02}}], "rate_constants": {"about": "log₁₀ of rates in s⁻¹ over one saddle at one site, by harmonic transition-state theory. Each takes its method's energies, and r²SCAN+rVV10's quantum vibrations of the atoms that the zero-point terms cover, with those under 50 cm⁻¹ raised to that. The spread is that of the methods with dispersion. It isn't the whole error, since tunnelling, other paths, anharmonic motion and the other atoms' entropy are left out. None is given where a barrier is too low for the theory, or from a molecule that the method binds by under 3kT. They haven't been checked against measurements, and aren't rates of growth or etching.", "tables": [{"of": "From the gas over the saddle. It's for a free site and an ideal gas at 1 Torr, and holds while adsorbed molecules mostly desorb again. None is given where they would mostly fill the site.", "rates": [{"celsius": 25, "log10_per_second": {"r²SCAN+rVV10": -16.5, "HSE06-D3(BJ)": -19.3, "rev-vdW-DF2": -16.1, "RPBE": -22.2, "ωB97M-V on a cluster": -20.2}, "spread_in_decades": 4.1}, {"celsius": 250, "log10_per_second": {"r²SCAN+rVV10": -8.3, "HSE06-D3(BJ)": -9.9, "rev-vdW-DF2": -8.1, "RPBE": -11.5, "ωB97M-V on a cluster": -10.4}, "spread_in_decades": 2.3}, {"celsius": 600, "log10_per_second": {"r²SCAN+rVV10": -3.8, "HSE06-D3(BJ)": -4.7, "rev-vdW-DF2": -3.6, "RPBE": -5.7, "ωB97M-V on a cluster": -5.1}, "spread_in_decades": 1.5}]}, {"of": "From the path's start over the saddle. The molecule can desorb instead, so this doesn't rank gases by how readily they react.", "rates": [{"celsius": 25, "log10_per_second": {"r²SCAN+rVV10": -13.0, "HSE06-D3(BJ)": -14.8, "rev-vdW-DF2": -11.8, "RPBE": null, "ωB97M-V on a cluster": -16.1}, "spread_in_decades": 4.3}, {"celsius": 250, "log10_per_second": {"r²SCAN+rVV10": -2.6, "HSE06-D3(BJ)": -3.5, "rev-vdW-DF2": -1.8, "RPBE": null, "ωB97M-V on a cluster": -4.3}, "spread_in_decades": 2.5}, {"celsius": 600, "log10_per_second": {"r²SCAN+rVV10": 3.0, "HSE06-D3(BJ)": 2.4, "rev-vdW-DF2": 3.4, "RPBE": null, "ωB97M-V on a cluster": 2.0}, "spread_in_decades": 1.4}]}, {"of": "Backwards from the path's end over the saddle.", "rates": [{"celsius": 25, "log10_per_second": {"r²SCAN+rVV10": -3.9, "HSE06-D3(BJ)": -4.5, "rev-vdW-DF2": -1.9, "RPBE": -1.6, "ωB97M-V on a cluster": -7.5}, "spread_in_decades": 5.6}, {"celsius": 250, "log10_per_second": {"r²SCAN+rVV10": 3.2, "HSE06-D3(BJ)": 2.9, "rev-vdW-DF2": 4.4, "RPBE": 4.5, "ωB97M-V on a cluster": 1.2}, "spread_in_decades": 3.2}, {"celsius": 600, "log10_per_second": {"r²SCAN+rVV10": 7.0, "HSE06-D3(BJ)": 6.8, "rev-vdW-DF2": 7.7, "RPBE": 7.8, "ωB97M-V on a cluster": 5.8}, "spread_in_decades": 1.9}]}]}, "notes": ["A separate search over sites and conformers found no product of this equation alone that lies more than 0.05 eV below this path's."], "states": {"about": "All of these are r²SCAN+rVV10's, unless a key names another method. An atom's number is its place in the cell, and a bonded neighbour is any atom within about 1.3 times the sum of the covalent radii, which at a saddle can be a mere contact. Energies count from the surface before the step, with any arriving gas far away. An imaginary wavenumber is from DFT's curvature along a direction that the optimiser's model gave, so its size is roughly a lower limit. Stiff vibrations are the harmonic ones above 1300 cm⁻¹, of the atoms around the reacting bonds alone. A slab's gap and edges are those of the whole thin slab at its k-points, surface states and underside included, so they aren't the material's own. Those points omit Γ, so they can overstate even the slab's gap, and serve only to compare states. Where a molecule has no bound empty level, its LUMO is a state of its box. The dipole is the whole cell's, and is positive where its positive end is on top. Bader's charges are left out where their basins were doubtful, and on a slab with covalent bonds between like atoms, where their signs can mislead. Hirshfeld's are on another scale, and are usually several times smaller. ", "in_order": [{"state": "the surface before the step", "is": "a minimum", "lengths_Å": {"Ge49–Ge41": 2.44}, "stiff_vibrations_per_cm": [2095], "bonded_neighbours_Å": {"Ge41": "Ge49 2.44, Ge56 2.44, Ge36 2.45, Ge33 2.47", "Ge49": "F81 1.75, F80 1.77, Ge42 2.43, Ge41 2.44"}, "hirshfeld_charges_e": {"Ge41": -0.01, "Ge49": 0.33}, "gap_eV": {"r²SCAN+rVV10": 1.46, "HSE06-D3(BJ)": 1.83}, "band_edges_from_the_vacuum_eV": {"r²SCAN+rVV10": {"highest_filled": -5.26, "lowest_empty": -3.79}, "HSE06-D3(BJ)": {"highest_filled": -5.45, "lowest_empty": -3.62}}, "dipole_e_Å": -0.27}, {"state": "the arriving gas", "is": "a molecule of H₂O", "lengths_Å": {"O83–H84": 0.96}, "stiff_vibrations_per_cm": [1629, 3778, 3882], "bonded_neighbours_Å": {"O83": "H84 0.96, H85 0.96", "H84": "O83 0.96"}, "hirshfeld_charges_e": {"O83": -0.31, "H84": 0.15}, "homo_lumo_gap_eV": {"r²SCAN+rVV10": 7.19, "HSE06-D3(BJ)": 7.95}}, {"state": "the path's start", "is": "a minimum", "energy_eV": -0.39, "lengths_Å": {"Ge49–O83": 3.47, "Ge41–H84": 3.84, "O83–H84": 0.96, "Ge49–Ge41": 2.44}, "stiff_vibrations_per_cm": [1632, 2096, 3643, 3825], "bonded_neighbours_Å": {"Ge41": "Ge49 2.44, Ge56 2.44, Ge36 2.46, Ge33 2.48", "Ge49": "F81 1.75, F80 1.79, Ge42 2.43, Ge41 2.44", "O83": "H84 0.96, H85 0.97", "H84": "O83 0.96"}, "hirshfeld_charges_e": {"Ge41": 0.01, "Ge49": 0.33, "O83": -0.28, "H84": 0.15}, "gap_eV": {"r²SCAN+rVV10": 1.46, "HSE06-D3(BJ)": 1.83}, "dipole_e_Å": -0.13}, {"state": "the saddle", "is": "a saddle", "energy_eV": 1.21, "lengths_Å": {"Ge49–O83": 1.89, "Ge41–H84": 1.85, "O83–H84": 1.18, "Ge49–Ge41": 3.73}, "angles_deg": {"H84–O83–Ge49": 98, "Ge41–Ge49–O83": 54, "O83–H84–Ge41": 177, "Ge49–Ge41–H84": 31}, "imaginary_wavenumber_per_cm": 567, "stiff_vibrations_per_cm": [1367, 2066, 3581], "bonded_neighbours_Å": {"Ge41": "H84 1.85, Ge56 2.45, Ge36 2.45, Ge33 2.47", "Ge49": "F81 1.73, F80 1.75, O83 1.89, Ge42 2.44", "O83": "H85 0.98, H84 1.18, Ge49 1.89", "H84": "O83 1.18, Ge41 1.85"}, "hirshfeld_charges_e": {"Ge41": -0.06, "Ge49": 0.47, "O83": -0.18, "H84": 0.04}, "gap_eV": {"r²SCAN+rVV10": 1.33, "HSE06-D3(BJ)": 1.7}, "dipole_e_Å": -0.25}, {"state": "the path's end", "is": "a minimum", "energy_eV": 0.19, "lengths_Å": {"Ge49–O83": 1.78, "Ge41–H84": 1.55, "O83–H84": 2.45, "Ge49–Ge41": 3.63}, "stiff_vibrations_per_cm": [1982, 2098, 3711], "bonded_neighbours_Å": {"Ge41": "H84 1.55, Ge36 2.42, Ge56 2.43, Ge33 2.47", "Ge49": "F81 1.74, F80 1.76, O83 1.78, Ge42 2.44", "O83": "H85 0.97, Ge49 1.78", "H84": "Ge41 1.55"}, "hirshfeld_charges_e": {"Ge41": 0.06, "Ge49": 0.45, "O83": -0.29, "H84": -0.08}, "gap_eV": {"r²SCAN+rVV10": 1.49, "HSE06-D3(BJ)": 1.86}, "dipole_e_Å": -0.32}]}, "structures": {"about": "Positions in Å of the reacting groups and the atoms that hold them, with the vacuum along +z. The minima and saddles are r²SCAN+rVV10's. The slab is periodic in its plane, so two bonded atoms may be printed a cell apart.", "the path's start": "Ge33 2.78 5.66 12.72; Ge36 5.70 2.87 12.53; Ge41 4.22 4.14 14.03; Ge42 7.21 7.09 13.96; Ge49 5.62 5.75 15.22; Ge56 3.36 2.25 15.32; F80 4.51 7.02 15.82; F81 6.16 5.18 16.79; O83 2.50 5.40 16.70; H84 2.77 4.93 17.49; H85 3.14 6.13 16.62", "the saddle": "Ge33 2.85 5.56 12.70; Ge36 5.68 2.90 12.58; Ge41 4.38 4.27 14.14; Ge42 7.28 7.20 13.94; Ge49 6.22 6.84 16.12; Ge56 3.38 2.32 15.24; F80 5.83 8.41 16.77; F81 7.15 6.09 17.38; O83 4.55 6.07 16.56; H84 4.46 5.35 15.64; H85 3.84 6.74 16.54", "the path's end": "Ge33 2.84 5.67 12.73; Ge36 5.69 2.80 12.46; Ge41 4.29 4.10 13.95; Ge42 7.18 7.17 14.01; Ge49 5.78 6.72 15.96; Ge56 3.39 2.29 15.30; F80 5.78 8.31 16.73; F81 6.57 5.75 17.18; O83 4.05 6.35 16.07; H84 5.41 4.81 14.75; H85 3.65 6.95 16.72"}, "run_times": ["search for the lowest product with the learned potential PET-MAD and D3(BJ), 2 runs (82 to 85 atoms): 185 to 264 s each on 16 vCPUs (AMD EPYC).", "relaxations with the learned potential PET-MAD and D3(BJ) (82 atoms): 164 s on 8 vCPUs (AMD EPYC).", "search for the step's paths with the learned potential PET-MAD and D3(BJ) (85 atoms): 1,039 s on 16 vCPUs (AMD EPYC).", "starts for a second search with the learned potential PET-MAD and D3(BJ) (85 atoms): 291 s on 8 vCPUs (AMD EPYC).", "searches for saddles and their ends with a learned potential, and not DFT (85 atoms): 30 s on one shared H100.", "single points on a second search's paths with the learned potential PET-MAD and D3(BJ) (85 atoms): 38 s on 4 vCPUs (AMD EPYC).", "first guesses at the step's saddles with the learned potential PET-MAD and D3(BJ) (85 atoms): 229 s on 16 vCPUs (AMD EPYC).", "relaxations with a learned potential, and not DFT (85 atoms): 58 s on one shared H100.", "checks of the proposed structures with the learned potential PET-MAD and D3(BJ) (85 atoms): 17 s on 8 vCPUs (AMD EPYC).", "single points of a molecule or a capped cluster in HSE06-D3(BJ), ωB97M-V, r²SCAN+rVV10, in a triple-zeta basis, in PySCF, 4 runs (20 to 23 atoms): 178 to 257 s each on 16 vCPUs (AMD EPYC, Intel Xeon).", "single points of a molecule or a capped cluster in HSE06-D3(BJ), ωB97M-V, r²SCAN+rVV10, in a triple-zeta basis, in PySCF (3 atoms): 12 s on 8 vCPUs (AMD EPYC)."]}